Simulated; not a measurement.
{"series": "dissociative adsorption, as the site changes (reaction: SiH₂Cl₂(g) → SiHCl₂* + H*; crystal: Si; face: (001)-2×1 with rebonded SB steps; cover of the other sites: H)", "what_changes": "the site", "about": "These values are gathered from the members' own records, and the series may have further members that aren't given here. A pair of members is compared in the methods that have both. The methods disagree on it if two put it in opposite orders, each by more than any stated margin, and it's otherwise too close to tell if one is within that margin. Signs are counted likewise. A percentage is null where the mean size is within the margin. Agreement between methods doesn't show that they're right.", "quantities": [{"quantity": "the barrier from the lowest earlier minimum on the surface to the saddle, in eV", "methods_and_checks": [{"for": ["at the two atoms of the upper terrace's last dimer (bare Si and bare Si)"], "about": "Plane-wave PAW DFT on slabs in the DFT code, with no zero-point terms. A learned potential proposed the structures, r²SCAN+rVV10 converged them, and any other method is a single point on those. This sort of step missed our check against measurements. Against 3 measured activation energies of hydrides' and HCl's sticking on Si(001) and Ge(001), with zero-point terms added and the lowest of our mechanisms for each, r²SCAN+rVV10 was off by 0.33 eV on average (98% of their mean size), and too low in each. On the same structures the error was 0.26 eV (77%) in HSE06-D3(BJ), 0.21 eV (62%) in rev-vdW-DF2, 0.19 eV (57%) in RPBE. An apparent activation energy of sticking is only a rough measure of the saddle's energy from the gas. RPBE has no dispersion term, so can put a state that dispersion binds, as it does a large adsorbed molecule, far too high. The methods' agreement is therefore also counted without it. A value “on a cluster” is a hybrid's on the slab, corrected to the named method on a cluster that is cut from it, and so isn't independent of that hybrid's."}, {"for": ["at two neighbouring rebonded atoms at a step's foot (bare Si and bare Si)"], "about": "Plane-wave PAW DFT on slabs in the DFT code, with no zero-point terms. A learned potential proposed the structures, r²SCAN+rVV10 converged them, and any other method is a single point on those. This sort of step missed our check against measurements. Against 3 measured activation energies of hydrides' and HCl's sticking on Si(001) and Ge(001), with zero-point terms added and the lowest of our mechanisms for each, r²SCAN+rVV10 was off by 0.33 eV on average (98% of their mean size), and too low in each. On the same structures the error was 0.26 eV (77%) in HSE06-D3(BJ), 0.21 eV (62%) in rev-vdW-DF2, 0.19 eV (57%) in RPBE. An apparent activation energy of sticking is only a rough measure of the saddle's energy from the gas. RPBE has no dispersion term, so can put a state that dispersion binds, as it does a large adsorbed molecule, far too high. The methods' agreement is therefore also counted without it."}], "members": [{"member": "at the two atoms of the upper terrace's last dimer (bare Si and bare Si)", "r²SCAN+rVV10": 0.19, "CCSD(T) on a cluster": 0.44, "HSE06-D3(BJ)": 0.18, "rev-vdW-DF2": 0.21, "RPBE": 0.11, "ωB97M-V on a cluster": 0.24}, {"member": "at two neighbouring rebonded atoms at a step's foot (bare Si and bare Si)", "note": "Its own record lists a doubt.", "r²SCAN+rVV10": 0.05, "HSE06-D3(BJ)": 0.02, "rev-vdW-DF2": -0.08, "RPBE": 0.0}], "agreement": {"margin": 0.03, "all methods but CCSD(T) on a cluster and RPBE and ωB97M-V on a cluster": {"on_each_member's_sign": {"agree": 1, "disagree": 1}, "on_each_pair's_order": {"agree": 1, "disagree": 0}}, "all methods": {"on_each_member's_sign": {"agree": 1, "disagree": 1}, "on_each_pair's_order": {"agree": 1, "disagree": 0}}, "HSE06-D3(BJ) against r²SCAN+rVV10": {"on_each_member's_sign": {"agree": 1, "disagree": 0, "too_close_to_tell": 1}, "on_each_pair's_order": {"agree": 1, "disagree": 0}, "mean_difference": -0.02, "mean_absolute_difference_as_percent_of_the_mean_size": 16.7, "mean_absolute_difference_in_changes_between_members_as_percent_of_their_mean_size": 14.3}, "rev-vdW-DF2 against r²SCAN+rVV10": {"on_each_member's_sign": {"agree": 1, "disagree": 1}, "on_each_pair's_order": {"agree": 1, "disagree": 0}, "mean_difference": -0.055, "mean_absolute_difference_as_percent_of_the_mean_size": 62.5, "mean_absolute_difference_in_changes_between_members_as_percent_of_their_mean_size": 107.1}, "RPBE against r²SCAN+rVV10": {"on_each_member's_sign": {"agree": 1, "disagree": 0, "too_close_to_tell": 1}, "on_each_pair's_order": {"agree": 1, "disagree": 0}, "mean_difference": -0.065, "mean_absolute_difference_as_percent_of_the_mean_size": 54.2, "mean_absolute_difference_in_changes_between_members_as_percent_of_their_mean_size": 21.4}}}, {"quantity": "the largest rise on the whole way from the reactants to the products, any desorption included, in eV", "methods_and_checks": [{"for": ["at the two atoms of the upper terrace's last dimer (bare Si and bare Si)"], "about": "Plane-wave PAW DFT on slabs in the DFT code, with no zero-point terms. A learned potential proposed the structures, r²SCAN+rVV10 converged them, and any other method is a single point on those. This sort of step missed our check against measurements. Against 3 measured activation energies of hydrides' and HCl's sticking on Si(001) and Ge(001), with zero-point terms added and the lowest of our mechanisms for each, r²SCAN+rVV10 was off by 0.33 eV on average (98% of their mean size), and too low in each. On the same structures the error was 0.26 eV (77%) in HSE06-D3(BJ), 0.21 eV (62%) in rev-vdW-DF2, 0.19 eV (57%) in RPBE. An apparent activation energy of sticking is only a rough measure of the saddle's energy from the gas. RPBE has no dispersion term, so can put a state that dispersion binds, as it does a large adsorbed molecule, far too high. The methods' agreement is therefore also counted without it. A value “on a cluster” is a hybrid's on the slab, corrected to the named method on a cluster that is cut from it, and so isn't independent of that hybrid's."}, {"for": ["at two neighbouring rebonded atoms at a step's foot (bare Si and bare Si)"], "about": "Plane-wave PAW DFT on slabs in the DFT code, with no zero-point terms. A learned potential proposed the structures, r²SCAN+rVV10 converged them, and any other method is a single point on those. This sort of step missed our check against measurements. Against 3 measured activation energies of hydrides' and HCl's sticking on Si(001) and Ge(001), with zero-point terms added and the lowest of our mechanisms for each, r²SCAN+rVV10 was off by 0.33 eV on average (98% of their mean size), and too low in each. On the same structures the error was 0.26 eV (77%) in HSE06-D3(BJ), 0.21 eV (62%) in rev-vdW-DF2, 0.19 eV (57%) in RPBE. An apparent activation energy of sticking is only a rough measure of the saddle's energy from the gas. RPBE has no dispersion term, so can put a state that dispersion binds, as it does a large adsorbed molecule, far too high. The methods' agreement is therefore also counted without it."}], "members": [{"member": "at the two atoms of the upper terrace's last dimer (bare Si and bare Si)", "r²SCAN+rVV10": 0.19, "CCSD(T) on a cluster": 0.44, "HSE06-D3(BJ)": 0.18, "rev-vdW-DF2": 0.21, "RPBE": 0.33, "ωB97M-V on a cluster": 0.24}, {"member": "at two neighbouring rebonded atoms at a step's foot (bare Si and bare Si)", "note": "Its own record lists a doubt.", "r²SCAN+rVV10": 0.05, "HSE06-D3(BJ)": 0.02, "rev-vdW-DF2": 0.0, "RPBE": 0.17}], "agreement": {"margin": 0.03, "all methods but CCSD(T) on a cluster and RPBE and ωB97M-V on a cluster": {"on_each_member's_sign": {"agree": 1, "disagree": 0, "too_close_to_tell": 1}, "on_each_pair's_order": {"agree": 1, "disagree": 0}}, "all methods": {"on_each_member's_sign": {"agree": 1, "disagree": 0, "too_close_to_tell": 1}, "on_each_pair's_order": {"agree": 1, "disagree": 0}}, "HSE06-D3(BJ) against r²SCAN+rVV10": {"on_each_member's_sign": {"agree": 1, "disagree": 0, "too_close_to_tell": 1}, "on_each_pair's_order": {"agree": 1, "disagree": 0}, "mean_difference": -0.02, "mean_absolute_difference_as_percent_of_the_mean_size": 16.7, "mean_absolute_difference_in_changes_between_members_as_percent_of_their_mean_size": 14.3}, "rev-vdW-DF2 against r²SCAN+rVV10": {"on_each_member's_sign": {"agree": 1, "disagree": 0, "too_close_to_tell": 1}, "on_each_pair's_order": {"agree": 1, "disagree": 0}, "mean_difference": -0.015, "mean_absolute_difference_as_percent_of_the_mean_size": 29.2, "mean_absolute_difference_in_changes_between_members_as_percent_of_their_mean_size": 50.0}, "RPBE against r²SCAN+rVV10": {"on_each_member's_sign": {"agree": 2, "disagree": 0}, "on_each_pair's_order": {"agree": 1, "disagree": 0}, "mean_difference": 0.13, "mean_absolute_difference_as_percent_of_the_mean_size": 108.3, "mean_absolute_difference_in_changes_between_members_as_percent_of_their_mean_size": 14.3}}}, {"quantity": "the saddle's energy from the gas, in eV", "methods_and_checks": [{"for": ["at the two atoms of the upper terrace's last dimer (bare Si and bare Si)"], "about": "Plane-wave PAW DFT on slabs in the DFT code, with no zero-point terms. A learned potential proposed the structures, r²SCAN+rVV10 converged them, and any other method is a single point on those. This sort of step missed our check against measurements. Against 3 measured activation energies of hydrides' and HCl's sticking on Si(001) and Ge(001), with zero-point terms added and the lowest of our mechanisms for each, r²SCAN+rVV10 was off by 0.33 eV on average (98% of their mean size), and too low in each. On the same structures the error was 0.26 eV (77%) in HSE06-D3(BJ), 0.21 eV (62%) in rev-vdW-DF2, 0.19 eV (57%) in RPBE. An apparent activation energy of sticking is only a rough measure of the saddle's energy from the gas. RPBE has no dispersion term, so can put a state that dispersion binds, as it does a large adsorbed molecule, far too high. The methods' agreement is therefore also counted without it. A value “on a cluster” is a hybrid's on the slab, corrected to the named method on a cluster that is cut from it, and so isn't independent of that hybrid's."}, {"for": ["at two neighbouring rebonded atoms at a step's foot (bare Si and bare Si)"], "about": "Plane-wave PAW DFT on slabs in the DFT code, with no zero-point terms. A learned potential proposed the structures, r²SCAN+rVV10 converged them, and any other method is a single point on those. This sort of step missed our check against measurements. Against 3 measured activation energies of hydrides' and HCl's sticking on Si(001) and Ge(001), with zero-point terms added and the lowest of our mechanisms for each, r²SCAN+rVV10 was off by 0.33 eV on average (98% of their mean size), and too low in each. On the same structures the error was 0.26 eV (77%) in HSE06-D3(BJ), 0.21 eV (62%) in rev-vdW-DF2, 0.19 eV (57%) in RPBE. An apparent activation energy of sticking is only a rough measure of the saddle's energy from the gas. RPBE has no dispersion term, so can put a state that dispersion binds, as it does a large adsorbed molecule, far too high. The methods' agreement is therefore also counted without it."}], "members": [{"member": "at the two atoms of the upper terrace's last dimer (bare Si and bare Si)", "r²SCAN+rVV10": -0.13, "CCSD(T) on a cluster": 0.05, "HSE06-D3(BJ)": -0.29, "rev-vdW-DF2": -0.11, "RPBE": 0.33, "ωB97M-V on a cluster": -0.17}, {"member": "at two neighbouring rebonded atoms at a step's foot (bare Si and bare Si)", "note": "Its own record lists a doubt.", "r²SCAN+rVV10": -0.3, "HSE06-D3(BJ)": -0.5, "rev-vdW-DF2": -0.48, "RPBE": 0.17}], "agreement": {"margin": 0.03, "all methods but CCSD(T) on a cluster and RPBE and ωB97M-V on a cluster": {"on_each_member's_sign": {"agree": 2, "disagree": 0}, "on_each_pair's_order": {"agree": 1, "disagree": 0}}, "all methods": {"on_each_member's_sign": {"agree": 0, "disagree": 2}, "on_each_pair's_order": {"agree": 1, "disagree": 0}}, "HSE06-D3(BJ) against r²SCAN+rVV10": {"on_each_member's_sign": {"agree": 2, "disagree": 0}, "on_each_pair's_order": {"agree": 1, "disagree": 0}, "mean_difference": -0.18, "mean_absolute_difference_as_percent_of_the_mean_size": 83.7, "mean_absolute_difference_in_changes_between_members_as_percent_of_their_mean_size": 23.5}, "rev-vdW-DF2 against r²SCAN+rVV10": {"on_each_member's_sign": {"agree": 2, "disagree": 0}, "on_each_pair's_order": {"agree": 1, "disagree": 0}, "mean_difference": -0.08, "mean_absolute_difference_as_percent_of_the_mean_size": 46.5, "mean_absolute_difference_in_changes_between_members_as_percent_of_their_mean_size": 117.6}, "RPBE against r²SCAN+rVV10": {"on_each_member's_sign": {"agree": 0, "disagree": 2}, "on_each_pair's_order": {"agree": 1, "disagree": 0}, "mean_difference": 0.465, "mean_absolute_difference_as_percent_of_the_mean_size": 216.3, "mean_absolute_difference_in_changes_between_members_as_percent_of_their_mean_size": 5.9}}}, {"quantity": "the adsorption energy, in eV", "methods_and_checks": [{"for": ["at the two atoms of the upper terrace's last dimer (bare Si and bare Si)"], "about": "Plane-wave PAW DFT on slabs in the DFT code, with no zero-point terms. A learned potential proposed the structures, r²SCAN+rVV10 converged them, and any other method is a single point on those. This sort of step missed our check against measurements. Against 3 measured activation energies of hydrides' and HCl's sticking on Si(001) and Ge(001), with zero-point terms added and the lowest of our mechanisms for each, r²SCAN+rVV10 was off by 0.33 eV on average (98% of their mean size), and too low in each. On the same structures the error was 0.26 eV (77%) in HSE06-D3(BJ), 0.21 eV (62%) in rev-vdW-DF2, 0.19 eV (57%) in RPBE. An apparent activation energy of sticking is only a rough measure of the saddle's energy from the gas. RPBE has no dispersion term, so can put a state that dispersion binds, as it does a large adsorbed molecule, far too high. The methods' agreement is therefore also counted without it. A value “on a cluster” is a hybrid's on the slab, corrected to the named method on a cluster that is cut from it, and so isn't independent of that hybrid's."}, {"for": ["at two neighbouring rebonded atoms at a step's foot (bare Si and bare Si)"], "about": "Plane-wave PAW DFT on slabs in the DFT code, with no zero-point terms. A learned potential proposed the structures, r²SCAN+rVV10 converged them, and any other method is a single point on those. This sort of step missed our check against measurements. Against 3 measured activation energies of hydrides' and HCl's sticking on Si(001) and Ge(001), with zero-point terms added and the lowest of our mechanisms for each, r²SCAN+rVV10 was off by 0.33 eV on average (98% of their mean size), and too low in each. On the same structures the error was 0.26 eV (77%) in HSE06-D3(BJ), 0.21 eV (62%) in rev-vdW-DF2, 0.19 eV (57%) in RPBE. An apparent activation energy of sticking is only a rough measure of the saddle's energy from the gas. RPBE has no dispersion term, so can put a state that dispersion binds, as it does a large adsorbed molecule, far too high. The methods' agreement is therefore also counted without it."}], "members": [{"member": "at the two atoms of the upper terrace's last dimer (bare Si and bare Si)", "r²SCAN+rVV10": -0.32, "CCSD(T) on a cluster": -0.39, "HSE06-D3(BJ)": -0.46, "rev-vdW-DF2": -0.32, "RPBE": 0.21, "ωB97M-V on a cluster": -0.41}, {"member": "at two neighbouring rebonded atoms at a step's foot (bare Si and bare Si)", "note": "Its own record lists a doubt.", "r²SCAN+rVV10": -0.35, "HSE06-D3(BJ)": -0.51, "rev-vdW-DF2": -0.4, "RPBE": 0.16}], "agreement": {"margin": 0.03, "all methods but CCSD(T) on a cluster and RPBE and ωB97M-V on a cluster": {"on_each_member's_sign": {"agree": 2, "disagree": 0}, "on_each_pair's_order": {"agree": 0, "disagree": 0, "too_close_to_tell": 1}}, "all methods": {"on_each_member's_sign": {"agree": 0, "disagree": 2}, "on_each_pair's_order": {"agree": 0, "disagree": 0, "too_close_to_tell": 1}}, "HSE06-D3(BJ) against r²SCAN+rVV10": {"on_each_member's_sign": {"agree": 2, "disagree": 0}, "on_each_pair's_order": {"agree": 0, "disagree": 0, "too_close_to_tell": 1}, "mean_difference": -0.15, "mean_absolute_difference_as_percent_of_the_mean_size": 44.8, "mean_absolute_difference_in_changes_between_members_as_percent_of_their_mean_size": null}, "rev-vdW-DF2 against r²SCAN+rVV10": {"on_each_member's_sign": {"agree": 2, "disagree": 0}, "on_each_pair's_order": {"agree": 0, "disagree": 0, "too_close_to_tell": 1}, "mean_difference": -0.025, "mean_absolute_difference_as_percent_of_the_mean_size": 7.5, "mean_absolute_difference_in_changes_between_members_as_percent_of_their_mean_size": null}, "RPBE against r²SCAN+rVV10": {"on_each_member's_sign": {"agree": 0, "disagree": 2}, "on_each_pair's_order": {"agree": 0, "disagree": 0, "too_close_to_tell": 1}, "mean_difference": 0.52, "mean_absolute_difference_as_percent_of_the_mean_size": 155.2, "mean_absolute_difference_in_changes_between_members_as_percent_of_their_mean_size": null}}}, {"quantity": "the reaction energy, in eV", "methods_and_checks": [{"for": ["at the two atoms of the upper terrace's last dimer (bare Si and bare Si)"], "about": "Plane-wave PAW DFT on slabs in the DFT code, with no zero-point terms. A learned potential proposed the structures, r²SCAN+rVV10 converged them, and any other method is a single point on those. This sort of step missed our check against measurements. Against 3 measured activation energies of hydrides' and HCl's sticking on Si(001) and Ge(001), with zero-point terms added and the lowest of our mechanisms for each, r²SCAN+rVV10 was off by 0.33 eV on average (98% of their mean size), and too low in each. On the same structures the error was 0.26 eV (77%) in HSE06-D3(BJ), 0.21 eV (62%) in rev-vdW-DF2, 0.19 eV (57%) in RPBE. An apparent activation energy of sticking is only a rough measure of the saddle's energy from the gas. RPBE has no dispersion term, so can put a state that dispersion binds, as it does a large adsorbed molecule, far too high. The methods' agreement is therefore also counted without it. A value “on a cluster” is a hybrid's on the slab, corrected to the named method on a cluster that is cut from it, and so isn't independent of that hybrid's."}, {"for": ["at two neighbouring rebonded atoms at a step's foot (bare Si and bare Si)"], "about": "Plane-wave PAW DFT on slabs in the DFT code, with no zero-point terms. A learned potential proposed the structures, r²SCAN+rVV10 converged them, and any other method is a single point on those. This sort of step missed our check against measurements. Against 3 measured activation energies of hydrides' and HCl's sticking on Si(001) and Ge(001), with zero-point terms added and the lowest of our mechanisms for each, r²SCAN+rVV10 was off by 0.33 eV on average (98% of their mean size), and too low in each. On the same structures the error was 0.26 eV (77%) in HSE06-D3(BJ), 0.21 eV (62%) in rev-vdW-DF2, 0.19 eV (57%) in RPBE. An apparent activation energy of sticking is only a rough measure of the saddle's energy from the gas. RPBE has no dispersion term, so can put a state that dispersion binds, as it does a large adsorbed molecule, far too high. The methods' agreement is therefore also counted without it."}], "members": [{"member": "at the two atoms of the upper terrace's last dimer (bare Si and bare Si)", "r²SCAN+rVV10": -2.38, "CCSD(T) on a cluster": -2.32, "HSE06-D3(BJ)": -2.51, "rev-vdW-DF2": -2.21, "RPBE": -1.77, "ωB97M-V on a cluster": -2.5}, {"member": "at two neighbouring rebonded atoms at a step's foot (bare Si and bare Si)", "note": "Its own record lists a doubt.", "r²SCAN+rVV10": -2.66, "HSE06-D3(BJ)": -2.85, "rev-vdW-DF2": -2.66, "RPBE": -1.99}], "agreement": {"margin": 0.03, "all methods but CCSD(T) on a cluster and RPBE and ωB97M-V on a cluster": {"on_each_member's_sign": {"agree": 2, "disagree": 0}, "on_each_pair's_order": {"agree": 1, "disagree": 0}}, "all methods": {"on_each_member's_sign": {"agree": 2, "disagree": 0}, "on_each_pair's_order": {"agree": 1, "disagree": 0}}, "HSE06-D3(BJ) against r²SCAN+rVV10": {"on_each_member's_sign": {"agree": 2, "disagree": 0}, "on_each_pair's_order": {"agree": 1, "disagree": 0}, "mean_difference": -0.16, "mean_absolute_difference_as_percent_of_the_mean_size": 6.3, "mean_absolute_difference_in_changes_between_members_as_percent_of_their_mean_size": 21.4}, "rev-vdW-DF2 against r²SCAN+rVV10": {"on_each_member's_sign": {"agree": 2, "disagree": 0}, "on_each_pair's_order": {"agree": 1, "disagree": 0}, "mean_difference": 0.085, "mean_absolute_difference_as_percent_of_the_mean_size": 3.4, "mean_absolute_difference_in_changes_between_members_as_percent_of_their_mean_size": 60.7}, "RPBE against r²SCAN+rVV10": {"on_each_member's_sign": {"agree": 2, "disagree": 0}, "on_each_pair's_order": {"agree": 1, "disagree": 0}, "mean_difference": 0.64, "mean_absolute_difference_as_percent_of_the_mean_size": 25.4, "mean_absolute_difference_in_changes_between_members_as_percent_of_their_mean_size": 21.4}}}]}